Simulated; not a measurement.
{"formula": "Fe2N", "space_group": "P-31m", "property": "magnetic moments under pressure", "method": {"name": "r²SCAN, from cells of slightly less and more volume with the shape and atoms relaxed, at 0 K", "program": "dft", "known_error": "In our tests of r²SCAN on three strongly magnetic metals, the net moment's fall with pressure was within 12% of the measured one in two of them, but three times too small in YFe₂, and in 29 crystals whose d ln m/d ln V was 1 or more, another meta-GGA found no magnetic order in half, and typically differed by a factor of two in the rest."}, "notes": ["The remaining notes are on the crystal's structure and ground state.", "r²SCAN can give a metal moments that are too large, or that the real one lacks, and can choose the wrong order."], "caution": "The crystal's structure or ground state is in some doubt; see the notes after the results.", "values": {"log_moment_slope_with_log_volume": 0.91, "hydrostatic_bulk_modulus_GPa": 169}, "measured": ["Measured on Fe2N (ζ, Pbcn): bulk modulus 162 GPa."], "structure": {"cell": {"a": 4.902, "c": 4.362}, "sites": [["Fe", "6k", 0.3426, 0, 0.2384], ["N", "1a", 0, 0, 0], ["N", "2d", "1/3", "2/3", 0.5]], "relaxed_in": "r²SCAN", "starting_structure": "a calculated one from the Materials Project"}, "ground_state": {"method": "r²SCAN", "program": "dft", "energy_above_hull_meV_per_atom": 108, "magnetic_order": "ferrimagnetic", "kind_of_order_is_decided_in_this_method": false}, "notes_on_the_results": {"notes": ["With 2% less and more volume (steps of 0.02 in ln V), and the shape and atoms relaxed, in the same magnetic order, the pressure changes by +3.51 and −3.26 GPa, which is a bulk modulus of 169 GPa. Each 1% of volume changes a by 0.33% and c by 0.34%.", "The integral of the spin density's size, which is 1.98 μB per atom, changes by −1.90% when squeezed and by +1.75% when stretched, so d ln m/d ln V is 0.91. The net moment changes by −0.019 and +0.018 μB per formula unit.", "The remaining notes are on the crystal's structure and ground state.", "The magnetic order is undecided, since the lowest states are too close to rank with confidence.", "In its magnetic order, a distortion strains the crystal by up to 2.9% and shifts atoms by up to 0.07 Å, which is averaged out in the structure that is given."]}, "run_times": {"this_property": ["r²SCAN relaxation in a fixed cell, 7 runs (9 atoms, 1,024 k-points, spin-polarised): from 31 s (3 steps) to 47 s (4 steps) on 16 vCPUs, summing to 4.8 min."]}}